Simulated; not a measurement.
{"material": "amorphous SiO₂/largely crystalline HfO₂ with an oxide layer of 50% Tc and 50% Yb", "family": "dipole layers between amorphous silica and largely crystalline hafnia", "design": {"dopant": "Tc", "codopant": "Yb", "share": 50}, "added_cations_1e14_per_cm2": {"Tc": 3.63, "Yb": 3.63}, "method": "Learned potentials made this structure. NEP89 quenched the two films, and PET-MAD relaxed them, and then, with every mass set to 25 u, melted the middle of the stack at 5000 K, held it at 3200 K for 4.5 ps, cooled it to 1400 K in 9 ps and then to 100 K, and relaxed it. r²SCAN in VASP at 420 eV (PAW, Γ point, dipole correction) then relaxed it for up to 12 steps, towards 0.12 eV/Å. Atoms tagged 0 stayed where the potentials put them, and those tagged 2 moved as one body. A threshold shift is the vacuum step of a blank, which is the same stack with a layer of HfO₂, less this stack's. The learned potential is poor for open 4f shells, so it melted Lu in place of Yb, and only the DFT relaxation tells the two apart. There Yb is trivalent, with its 4f electrons held in the core, so their levels are left out of the gap. In trials with Tc alone, no chain of bonds joined the silica to the hafnia in 8 of 11 cells. The shift of such a cell is that of two separate faces with the oxide between them, and not of a bonded gate stack. Our DFT code has no PAW file of Eu, Gd or Yb with 4f in the core, so VASP calculated these cells. The undoped ones are our DFT code's.", "check_against_measurements": "This method missed its check: for six elements, differences between mean shifts were 0.32 V off, where 0.25 was allowed and predicting no change gives 0.44. That supports a large change's direction, and not its size. The other quantities are unchecked. No measured shift was compared for Tc. No measured shift was compared for Yb.", "limits": "There is no silicon channel, gate metal or fixed charge, and the layer was put at the interface by hand. The potentials have no explicit long-range electrostatics. PET-MAD's energies favour large dipoles more than r²SCAN's do, so it probably exaggerates differences between layers. The slab's free faces can set its gap. The melt's height is fixed by an assumed volume for each oxide, which the added thickness mostly repeats.", "note": "This is one small glass. Its step scatters from glass to glass by 0.6 to 1.2 V, depending on the layer, so only the mean of many is a prediction. A state's shares are of its weight inside VASP's PAW spheres, and another division would give other shares.", "zero_of_the_shifts": "The blank only adds HfO₂ to HfO₂, which should shift nothing, yet its vacuum step lies 0.26 ± 0.05 V from that of the stack with no layer, for an unknown cause. So the zero of these shifts is unsure by about that much, and those from the blank were mostly more negative than the measured ones.", "left_out_of_the_mean_because": "the gap was under 0.2 eV", "r2SCAN": {"vacuum_step_hafnia_less_silica_eV": -2.092, "slab_gap_eV": 0.008, "highest_filled_state_shares": {"O": 0.33, "Si": 0.0, "Hf": 0.04, "Tc": 0.59, "Yb": 0.04}, "lowest_empty_state_shares": {"O": 0.88, "Si": 0.01, "Hf": 0.01, "Tc": 0.07, "Yb": 0.04}, "threshold_shift_V": 1.142, "largest_force_left_eV_per_angstrom": 0.59, "dopants": {"Tc": {"effective_coordination_number": 4.43, "oxygen_bond_angstrom": 1.782, "share_of_its_oxygens_on_Si": 0.0, "share_of_its_oxygens_on_Hf": 0.65}, "Yb": {"effective_coordination_number": 5.47, "oxygen_bond_angstrom": 2.201, "share_of_its_oxygens_on_Si": 0.27, "share_of_its_oxygens_on_Hf": 0.64}}, "Si_O_Si_bridges": 44, "oxygens_on_one_Si": 8, "O_O_bonds": 0}, "structure_from_the_learned_potentials": {"cell_angstrom": [10.5, 10.5, 31.0], "elements": "O O O O Si O O Si O O O Si O O Si O O Si O O O O O O O O O O Si O Si O Si O O Si O Si O O O O Si O Si O O Si O O Si Si Si O O Si O O O O O Si Si O Si Si O Si Si Si O O O O O O O O O O Hf Hf Hf Hf Hf O Hf O O Hf Hf O O O O O O O O Hf O O O Hf Hf O Hf O O Hf Hf O Hf O O Hf O O O O O O Hf O O Hf Hf Hf O O Hf Hf Hf O Hf O O O O O O O O O O Tc O O Tc Yb O Tc O O Yb O O O O O O O O Yb O O O O O O Tc Yb", "tags": "0100001010110000100011001011011001110111011010101010100011111110001101102121212122212111221212222211221212211112222121111221121121112222111112211111111111111111111111111111", "positions_angstrom": [[1.927, 1.31, 7.837], [8.993, 8.218, 14.731], [3.949, 4.829, 6.066], [0.362, 1.265, 5.716], [1.901, 1.433, 6.204], [4.692, 8.739, 5.582], [6.757, 8.588, 12.213], [2.369, 4.428, 6.196], [8.936, 3.569, 11.328], [0.579, 6.617, 7.64], [2.661, 6.062, 10.516], [5.607, 7.803, 13.048], [9.398, 4.539, 7.417], [5.057, 4.369, 8.266], [8.849, 8.543, 6.262], [2.846, 0.21, 5.69], [0.906, 9.86, 12.38], [0.757, 1.27, 8.953], [10.086, 7.746, 5.54], [2.122, 8.178, 6.061], [8.842, 10.174, 12.537], [0.748, 6.638, 12.24], [7.41, 8.107, 5.629], [7.438, 3.297, 8.642], [5.317, 2.522, 10.16], [5.612, 6.641, 6.875], [4.636, 7.856, 9.615], [2.61, 8.632, 11.114], [5.364, 5.053, 6.836], [1.042, 4.128, 11.882], [5.275, 1.075, 10.889], [6.166, 9.104, 7.7], [8.04, 3.655, 7.165], [4.096, 0.883, 11.946], [0.291, 5.245, 9.761], [8.964, 8.091, 9.474], [9.86, 1.13, 8.149], [10.21, 0.311, 13.071], [2.46, 7.708, 17.234], [0.49, 2.482, 9.973], [2.357, 2.89, 5.642], [8.113, 9.341, 10.125], [7.775, 4.68, 11.667], [6.804, 4.389, 6.355], [10.456, 3.007, 11.416], [1.598, 4.3, 7.651], [10.12, 8.417, 17.5], [5.981, 8.136, 6.392], [6.735, 0.696, 11.519], [1.528, 5.65, 5.441], [6.903, 5.204, 14.317], [9.491, 1.085, 6.562], [6.071, 3.736, 9.411], [8.904, 10.156, 6.11], [3.611, 9.394, 7.888], [0.962, 7.053, 6.122], [10.48, 1.802, 12.517], [10.482, 8.312, 10.15], [8.455, 6.07, 12.119], [1.202, 0.025, 9.876], [6.596, 4.744, 10.556], [7.581, 9.819, 11.584], [3.628, 7.338, 10.779], [8.875, 8.168, 7.836], [4.966, 9.235, 8.779], [0.256, 5.11, 8.155], [4.564, 7.029, 12.048], [1.182, 5.588, 11.108], [3.306, 9.262, 6.288], [1.103, 9.245, 10.83], [5.132, 10.499, 9.689], [8.444, 2.309, 6.342], [2.532, 6.638, 25.497], [2.61, 0.296, 21.874], [2.528, 1.388, 25.5], [3.562, 6.138, 15.183], [6.03, 9.078, 25.555], [6.148, 2.746, 21.34], [4.277, 1.428, 23.545], [10.03, 0.919, 17.961], [9.531, 5.266, 24.025], [4.28, 2.681, 25.13], [0.782, 7.93, 25.127], [9.544, 4.271, 20.213], [7.779, 7.93, 25.127], [4.725, 8.882, 13.823], [0.541, 6.503, 18.107], [9.406, 0.219, 21.837], [7.78, 1.43, 23.545], [0.781, 2.68, 25.128], [0.816, 1.689, 21.397], [2.531, 9.078, 25.559], [0.908, 7.965, 19.686], [0.782, 4.152, 23.739], [0.776, 1.429, 23.543], [2.531, 3.829, 25.557], [9.529, 6.634, 25.497], [7.778, 6.68, 23.542], [0.742, 6.233, 15.718], [7.756, 4.526, 16.893], [6.029, 6.637, 25.497], [9.531, 3.826, 25.551], [9.767, 7.962, 21.657], [2.533, 0.016, 24.03], [9.398, 9.496, 16.008], [6.03, 1.388, 25.5], [6.03, 5.267, 24.026], [4.508, 0.328, 19.937], [6.02, 8.034, 21.824], [7.736, 6.838, 21.47], [4.262, 1.71, 21.351], [7.78, 9.403, 23.739], [6.03, 0.017, 24.03], [9.531, 9.074, 25.551], [6.031, 3.828, 25.554], [7.858, 1.574, 21.402], [4.278, 6.678, 23.54], [7.713, 0.306, 19.6], [7.747, 8.236, 19.988], [2.333, 8.001, 21.715], [5.927, 5.56, 21.892], [4.28, 4.151, 23.74], [4.28, 7.929, 25.127], [8.26, 2.659, 19.403], [9.434, 5.234, 18.056], [7.781, 2.681, 25.128], [6.024, 9.412, 20.337], [5.808, 4.354, 20.063], [4.28, 9.401, 23.741], [2.368, 5.55, 21.811], [2.5, 4.31, 20.001], [4.262, 6.934, 21.457], [9.532, 0.016, 24.028], [0.784, 9.403, 23.741], [2.531, 5.266, 24.027], [7.78, 4.153, 23.738], [6.378, 4.523, 18.217], [9.464, 2.819, 21.667], [6.192, 0.222, 21.892], [7.75, 5.26, 20.261], [4.145, 3.104, 19.77], [9.531, 1.384, 25.5], [0.779, 6.677, 23.543], [4.21, 5.607, 19.983], [0.745, 3.143, 19.85], [3.958, 0.305, 16.775], [2.006, 5.186, 18.218], [4.366, 8.297, 19.959], [0.816, 6.978, 21.476], [2.612, 9.619, 19.993], [2.523, 2.807, 21.609], [2.282, 7.103, 15.636], [7.797, 10.473, 16.973], [0.782, 0.269, 20.014], [9.71, 6.583, 13.689], [9.628, 5.546, 21.94], [4.95, 9.443, 16.821], [6.298, 6.668, 13.972], [8.436, 5.363, 14.999], [8.166, 2.57, 16.809], [3.292, 0.549, 15.168], [0.55, 5.717, 20.08], [2.652, 0.036, 17.89], [3.188, 10.07, 13.223], [2.058, 8.403, 14.547], [6.99, 4.213, 13.042], [8.395, 6.63, 9.745], [6.21, 4.551, 15.603], [10.343, 0.203, 14.679], [4.885, 1.634, 17.229], [8.42, 1.307, 18.065], [9.673, 9.355, 19.956]]}, "structure_after_r2SCAN": {"cell_angstrom": [10.5, 10.5, 31.0], "elements": "O O O O Si O O Si O O O Si O O Si O O Si O O O O O O O O O O Si O Si O Si O O Si O Si O O O O Si O Si O O Si O O Si Si Si O O Si O O O O O Si Si O Si Si O Si Si Si O O O O O O O O O O Hf Hf Hf Hf Hf O Hf O O Hf Hf O O O O O O O O Hf O O O Hf Hf O Hf O O Hf Hf O Hf O O Hf O O O O O O Hf O O Hf Hf Hf O O Hf Hf Hf O Hf O O O O O O O O O O Tc O O Tc Yb O Tc O O Yb O O O O O O O O Yb O O O O O O Tc Yb", "tags": "0100001010110000100011001011011001110111011010101010100011111110001101102121212122212111221212222211221212211112222121111221121121112222111112211111111111111111111111111111", "positions_angstrom": [[1.927, 1.31, 7.837], [9.063, 8.26, 14.674], [3.949, 4.829, 6.066], [0.362, 1.265, 5.716], [1.901, 1.433, 6.204], [4.692, 8.739, 5.582], [6.758, 8.642, 12.12], [2.369, 4.428, 6.196], [8.931, 3.564, 11.302], [0.579, 6.617, 7.64], [2.665, 6.061, 10.48], [5.611, 7.856, 12.96], [9.398, 4.539, 7.417], [5.057, 4.369, 8.266], [8.849, 8.543, 6.262], [2.846, 0.21, 5.69], [0.888, 9.876, 12.347], [0.757, 1.27, 8.953], [10.086, 7.746, 5.54], [2.122, 8.178, 6.061], [8.829, 10.226, 12.538], [0.781, 6.683, 12.191], [7.41, 8.107, 5.629], [7.438, 3.297, 8.642], [5.298, 2.534, 10.126], [5.612, 6.641, 6.875], [4.646, 7.839, 9.582], [2.623, 8.633, 11.098], [5.364, 5.053, 6.836], [1.028, 4.163, 11.875], [5.278, 1.104, 10.868], [6.166, 9.104, 7.7], [8.04, 3.655, 7.165], [4.102, 0.93, 11.922], [0.266, 5.261, 9.76], [8.976, 8.172, 9.468], [9.86, 1.13, 8.149], [10.212, 0.345, 13.046], [2.468, 7.694, 17.066], [0.512, 2.499, 9.96], [2.357, 2.89, 5.642], [8.17, 9.45, 10.097], [7.773, 4.676, 11.608], [6.804, 4.389, 6.355], [10.461, 3.029, 11.389], [1.598, 4.3, 7.651], [10.126, 8.444, 17.464], [5.981, 8.136, 6.392], [6.75, 0.774, 11.501], [1.528, 5.65, 5.441], [6.903, 5.284, 14.257], [9.491, 1.085, 6.562], [6.066, 3.737, 9.391], [8.904, 10.156, 6.11], [3.611, 9.394, 7.888], [0.962, 7.053, 6.122], [10.492, 1.836, 12.501], [10.494, 8.329, 10.125], [8.488, 6.077, 12.012], [1.221, 0.035, 9.872], [6.59, 4.77, 10.516], [7.588, 9.896, 11.548], [3.637, 7.334, 10.741], [8.875, 8.168, 7.836], [4.966, 9.235, 8.779], [0.256, 5.11, 8.155], [4.585, 7.02, 11.998], [1.192, 5.604, 11.073], [3.306, 9.262, 6.288], [1.117, 9.25, 10.81], [5.149, 10.478, 9.714], [8.444, 2.309, 6.342], [2.606, 6.615, 25.363], [2.676, 0.264, 21.736], [2.602, 1.365, 25.366], [3.527, 6.283, 14.869], [6.104, 9.055, 25.422], [6.246, 2.699, 21.196], [4.351, 1.405, 23.412], [10.017, 0.809, 17.754], [9.605, 5.244, 23.892], [4.354, 2.658, 24.996], [0.856, 7.907, 24.994], [9.614, 4.26, 20.1], [7.853, 7.908, 24.993], [4.708, 8.94, 13.705], [0.632, 6.492, 17.975], [9.462, 0.186, 21.691], [7.854, 1.408, 23.411], [0.855, 2.657, 24.994], [0.879, 1.676, 21.269], [2.605, 9.055, 25.425], [1.032, 7.97, 19.544], [0.856, 4.129, 23.606], [0.85, 1.406, 23.41], [2.605, 3.806, 25.423], [9.603, 6.612, 25.364], [7.852, 6.657, 23.409], [0.73, 6.27, 15.574], [7.844, 4.579, 16.782], [6.103, 6.614, 25.364], [9.605, 3.803, 25.417], [9.808, 7.957, 21.429], [2.607, -0.006, 23.897], [9.446, 9.527, 15.956], [6.104, 1.365, 25.366], [6.104, 5.244, 23.893], [4.586, 0.312, 19.816], [6.076, 7.995, 21.682], [7.774, 6.845, 21.337], [4.336, 1.677, 21.236], [7.854, 9.38, 23.606], [6.104, -0.006, 23.896], [9.605, 9.052, 25.417], [6.105, 3.806, 25.42], [7.939, 1.519, 21.296], [4.352, 6.655, 23.407], [7.722, 0.297, 19.423], [7.782, 8.236, 19.843], [2.324, 7.956, 21.686], [5.995, 5.526, 21.766], [4.354, 4.128, 23.606], [4.354, 7.906, 24.994], [8.423, 2.576, 19.271], [9.516, 5.238, 17.926], [7.855, 2.658, 24.994], [6.056, 9.383, 20.226], [5.892, 4.319, 19.972], [4.354, 9.378, 23.607], [2.518, 5.508, 21.647], [2.614, 4.277, 19.875], [4.327, 6.873, 21.326], [9.606, -0.007, 23.894], [0.858, 9.38, 23.607], [2.605, 5.243, 23.894], [7.854, 4.13, 23.605], [6.53, 4.357, 18.141], [9.52, 2.801, 21.532], [6.266, 0.182, 21.77], [7.83, 5.26, 20.145], [4.233, 3.084, 19.673], [9.605, 1.361, 25.366], [0.853, 6.654, 23.409], [4.323, 5.584, 19.82], [0.821, 3.178, 19.764], [4.053, 0.359, 16.673], [2.062, 5.181, 18.119], [4.37, 8.285, 19.895], [0.85, 6.976, 21.357], [2.667, 9.658, 19.821], [2.594, 2.76, 21.464], [2.248, 7.172, 15.444], [7.782, 10.472, 16.831], [0.824, 0.287, 19.867], [9.744, 6.624, 13.625], [9.713, 5.536, 21.819], [4.989, 9.462, 16.692], [6.332, 6.752, 13.902], [8.46, 5.417, 14.896], [8.284, 2.603, 16.676], [3.377, 0.621, 15.084], [0.571, 5.744, 19.958], [2.727, 0.11, 17.771], [3.138, 10.133, 13.162], [1.973, 8.544, 14.465], [6.988, 4.272, 12.998], [8.374, 6.723, 9.822], [6.24, 4.646, 15.567], [10.365, 0.254, 14.658], [5.041, 1.648, 17.102], [8.411, 1.31, 17.883], [9.744, 9.353, 19.704]]}, "run_times": ["melt and quench of 2 cells with the learned potential PET-MAD, 64 runs (172 atoms): 3,918 to 6,129 s each on 4 vCPUs (AMD EPYC).", "r²SCAN relaxation in VASP, 125 runs (172 atoms): 1,512 to 23,569 s each on 16 vCPUs (AMD EPYC, Intel Xeon).", "HSE06 single point in VASP, 4 runs (172 atoms): 1,584 to 2,868 s each on 16 vCPUs (AMD EPYC).", "r²SCAN relaxation in VASP, with no result as it passed its time limit, 2 runs: 24,004 s each on 16 vCPUs (AMD EPYC)."]}